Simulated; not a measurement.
{"formula": "C6H10Cu4I4N8S2", "space_group": "P-1", "property": "band gap", "method": {"name": "HSE06, without phonons or spin–orbit coupling, but for the values that name the coupling", "program": "dft", "known_error": "In our tests on 80 compounds of Cu or Ag, HSE06 missed the measured gap by 0.35 eV on average, and was usually too narrow."}, "notes": ["The change that spin–orbit coupling makes to the gap is from HSE06 made self-consistent with it.", "Coordinates of k are in the reciprocal axes of the conventional cell.", "The remaining notes are on the crystal's structure and ground state.", "r²SCAN binds monovalent Cu in halides too weakly against divalent Cu and the metal, by 0.3 to 0.5 eV for each Cu atom in our tests against measurement. So it makes the real CuCl, CuBr and CuI unstable, and halides with less Cu too stable."], "structure": {"cell": {"a": 7.854, "b": 8.137, "c": 9.02, "alpha": 111.48, "beta": 98.59, "gamma": 107.79}, "sites": [["Cu", "2i", 0.0302, 0.3476, 0.4561], ["Cu", "2i", 0.3758, 0.5871, 0.526], ["C", "2i", 0.0419, 0.9909, 0.076], ["C", "2i", 0.2677, 0.0414, 0.8169], ["C", "2i", 0.4184, 0.6919, 0.0044], ["N", "2i", 0.2149, 0.8605, 0.7051], ["N", "2i", 0.3738, 0.8284, 0.7012], ["N", "2i", 0.456, 0.1147, 0.8769], ["N", "2i", 0.4803, 0.0189, 0.1975], ["H", "2i", 0.1125, 0.129, 0.1857], ["H", "2i", 0.1425, 0.9238, 0.0563], ["H", "2i", 0.2863, 0.6948, 0.9508], ["H", "2i", 0.3935, 0.5997, 0.0681], ["H", "2i", 0.4816, 0.6399, 0.9067], ["S", "2i", 0.1329, 0.1722, 0.8758], ["I", "2i", 0.1046, 0.5512, 0.2808], ["I", "2i", 0.3134, 0.2676, 0.5488]], "relaxed_in": "r²SCAN+rVV10", "starting_structure": "a measured one from the Crystallography Open Database"}, "values": {"band_gap_eV": 3.08, "gap_type": "indirect, but nearly direct", "valence_top_at": "zone-boundary point k = (0, 0, 0.5)", "conduction_bottom_at": "zone-boundary point k = (0.5, 0, −0.5)", "least_direct_gap_eV": 3.09, "least_direct_gap_at": "zone-boundary point k = (0, 0, 0.5)", "band_gap_with_spin_orbit_eV": 2.99, "least_direct_gap_with_spin_orbit_eV": 3.0}, "ground_state": {"method": "r²SCAN+rVV10", "program": "dft", "energy_above_hull_meV_per_atom": 287, "band_gap_eV": 1.9, "band_gap_with_spin_orbit_eV": 1.85, "magnetic_order": "none"}, "run_times": {"this_property": ["HSE06 single point with band energies (34 atoms, 3×3×3 k-mesh, bands at 7 k-points): 39 s on 32 vCPUs (AMD EPYC).", "HSE06 single point with band energies (34 atoms, 8 k-points, bands at 2 k-points): 30 s on 16 vCPUs (AMD EPYC).", "HSE06+SOC single point with band energies (34 atoms, 8 k-points, bands at 2 k-points): 2.1 min on 32 vCPUs (AMD EPYC).", "Together these used 97 vCPU-minutes."]}}